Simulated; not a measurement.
{"film": "CuAl", "face": "η₂-CuAl(001)", "precursor": "[CuI]3", "co_reactants": ["Al(CH3)2Cl", "H2"], "about": "A calculated cycle of thermal atomic layer deposition (ALD), in growth on one face of the film itself, so it says nothing of nucleation on another material. Its values are calculated, and use a measurement only where they say so. The precursor and the process may never have been tried, and volatility wasn't calculated. * marks an adsorbed species, (g) a gas and (s) a solid. Formulas show which atoms are joined, and no multiple bonds.", "caveat": "In rev-vdW-DF2's tests of this slab with Cl, CO and an adatom, a finer k-mesh than the energies' moved an energy of adsorption by up to 0.02 eV (1.6%), a wider cell (where the site was the same) by 0.01 eV (1.1%), and more held layers by 0.05 eV (3.6%), where the percentages are of those energies' mean size. The film is taken to be this form of the crystal, though it may grow in another, or be amorphous.", "series": ["Thermal ALD on η₂-CuAl(001) with Al(CH3)2Cl and then H2, in which the metal's precursor changes", "Thermal ALD on η₂-CuAl(001) from [CuI]3, in which the co-reactant changes", "Thermal ALD from [CuI]3 and Al(CH3)2Cl and then H2, in which the film or its face changes"], "conditions": "[CuI]3 at 10 Pa for 2 s, then Al(CH3)2Cl at 100 Pa for 10 s, then H2 at 100 Pa for 10 s, each followed by 5 s in vacuum. Single CuI units are in equilibrium with larger molecules, which are taken to land as such units with no barrier. Single Al(CH3)2Cl units are in equilibrium with larger molecules, which are taken to land as such units with no barrier.", "method": {"slab": "The slab was cut from the crystal at rev-vdW-DF2's lattice (a = 12.064, b = 4.085, c = 6.914 Å), and is 11.3 Å thick, with its lowest 70% of atoms held and Al and Cu outermost. That cell is monoclinic, with β = 124.9°. In rev-vdW-DF2 it had the lowest surface energy of 43 endings of 6 low-index faces that aren't polar, each in its smallest cell, at chemical potentials midway between those of the film's equilibria with its two neighbouring solids.", "dft": "Plane-wave PAW DFT in our DFT code. Each adsorbed fragment and each step was calculated alone on a slab about 11 to 14 Å wide. Learned potentials proposed poses and paths, and rev-vdW-DF2 gave the structures and the adsorbates' harmonic vibrations. r²SCAN+rVV10, optB88-vdW and RPBE are single points on those. optB88-vdW is close kin to rev-vdW-DF2, so their agreement shows little. RPBE has no dispersion, and can leave a molecule unbound on those structures, which acts as a false barrier to its landing, so its kinetics means little for bulky precursors.", "network": "The steps were listed by rule: the loss of each ligand, the scissions of small fragments, chosen transfers of H and of ligands, and the ways to volatile products. A step outside that list may be faster. A metal complex or silane that any of our cycles doses is taken only in the pose in which it lands, even where a step makes it on the face. Some have a form that is lower by 0.2 to about 2 eV, so such a step can be far too slow. No step here joins C* to C2*, which can matter. The co-reactant by itself runs on all this cycle's steps, which depend on the precursor's ligands, so its own deposit, and whether growth counts as self-limited, can differ greatly between cycles on one face.", "rates": "Harmonic transition-state theory, on the adsorbates' own modes less a saddle's lowest, with those under 50 cm⁻¹ raised to that, and ideal gases with their full entropy. There's no tunnelling, and equivalent paths count once. Diffusion and a molecule's landing in its adsorbed state are assumed to have no barrier. An atom joins or leaves a solid, with no barrier, as a bare adatom. On a flat face a lone one usually lies well above the solid, so the last ligand may leave more easily at a real step or island. A metal atom can also do so with one of the face's O, as at a kink, and in a further run with one halogen. Either can give etching, which may or may not be real. Where DFT's layers of a compound film's own elements, or of Al or Zn, gather into islands, atoms also pass straight between those and the solids, which can speed etching as well as growth, though a step's values are a lone adatom's. Other atoms first have to leave theirs.", "simulation": "Our own mean-field rate equations, with 15 sites a nm² and nothing fitted to measurements, ran from the clean face for up to 100 cycles. Residues can go on building up for thousands, so even a growth that isn't marked as still changing may later fall, or stop. By-products never return, one with a metal, Si or B but no C or H leaves no faster than its vapour pressure in that functional allows (where it isn't also a reactant, and the calculated solids and 100 Pa of O2 can make it up; RPBE's is often many powers of ten above the others', and can give false etching), and the face keeps its structure. In a cycle, residues stay on top and block the face, and a solid that their chemical potentials favour is only noted. The precursor was also run by itself, on the steps that all its cycles on this face share, and once more with its metal's carbides, nitrides, oxides and phosphides free to grow and one atomic layer of the film within reach. Any carbon of its own can also become graphite, with no barrier, in a third such run, and in no other. In those three its own O, and its N except on a nitride, are crowded as its other fragments are. No other solid has a surface of its own, so the model can miss the growth of an oxide that ends a real window. The cycles ended sooner only where they repeated exactly, or were very slow to integrate. Any others are marked as still changing if their deposit varied by over 5% plus 0.005 atoms a nm² in the last 30, unless they swing. A swing's mean can depend on the time steps. The metal and each calculated compound of the film's two elements can grow, with no barrier to nucleation or to mixing, though a bare metal atom reaches a compound only through its pure solid, and one atomic layer of the earlier film can react in each cycle, or in the whole of a reactant's run by itself. Many windows rest on that depth. Bare foreign adatoms that are under 1e-20 a site name no solid, unless the face also holds islands of them, or bare carbon chains.", "crowding": "A fragment's binding weakens as in DFT's layers of it, or of one with the same two or more atoms other than H, and steeply beyond the densest, which a small cell can make too sharp for a large ligand. Any other, and NH3, is raised by the layer's spreading pressure times its van der Waals footprint, and if it's volatile by at most its binding. Any attraction in DFT's layers is left out, unless single atoms gather into islands. A gas with a calculated vapour pressure counts as volatile above 1e-4 Pa, a sharp switch that can itself start or stop the growth. Only this cycle's own layers lend their curves, so another cycle on this face may crowd the same fragment differently. A molecule that may lie on top of the layer takes almost no room, so one that evaporates slowly can pile up past a layer. A metal complex's saddle is raised as its reactants are, and any other by the mean of its two sides. There are no hydrogen bonds between unlike species, so NH3 and H2O are hindered too much. In 5678 of our rev-vdW-DF2 calculations of a fragment or a saddle in a layer of another, made after this rule was chosen, the mean rise was 0.52 eV, and 0.80 eV by this rule, whose mean error was 0.50 eV (77% of the rises' mean size). 40% of those layers were of O, CO, Cl or F, and 75% on pure metals. A full layer can jam, since a step's products need their whole size in it, which can give a false lack of growth. Growth can be very sensitive to those sizes: making one residue 7% smaller cut one cycle's a hundredfold, and giving fragments that differ only in H their own sizes, in place of one, moved some onsets by over 200 K, in several functionals alike. The model also assumes that H crowds only H, that bare metal atoms crowd only each other, that a co-reactant's own O, N, halogen, Si, B, Al or Zn species crowd only each other (but for O beside a halide or oxide precursor), and that all the rest crowd each other. In DFT's layers those groups do crowd each other. The assumption stands in for a real layer's defects and for reactions on top of it, so the groups' amounts can add up to more than a real face holds. One further run has a single group."}, "checks_against_measurements": ["This model missed our pass mark against published processes (70% of each outcome right, and temperatures within 50 K, better than guessing their median and 75% in order). So did an earlier version, whose cases guided its changes. It ran at its own doses, on flat faces, and is fitted to no case, but wasn't built blind to any. Growth counted, self-limited or not, at any temperature that the paper tried, unless one foreign solid stayed favoured. The figures are rev-vdW-DF2's. Its new cases are too few for a pass. Of 6 processes that grew the metal, it grew it in 3, but all of those are just old cases with one more dose. In 6 that grew an oxide or a nitride, it grew no metal, but nothing else either. For 7 precursors, its temperatures of decomposition were a mean 219 K from the published ones (42% of the absolute temperature; +162 K with its sign), or 120 K (23%; +40 K) if their carbon can become graphite, against 85 K for guessing their median. Many of the published ones are only upper bounds, and one is disputed. On the old cases, which are no test of the changes, it grew the metal in 19 of the 24 that did (RPBE in 4, and rev-vdW-DF2 in 2 if every adsorbate crowds every other), and wrongly in 3 of the 11 that didn't. It was off by 78 K (16%; +58 K) in 18 lowest reported temperatures of growth, against 47 K for guessing, and by 267 K (50%; +255 K) in 8 of decomposition, or 126 K (24%; +37 K) with graphite, against 86 K. Temperatures outside 50 to 650 °C count as those ends, and without graphite 9 of the 15 precursors didn't decompose below 650 °C. Most of the processes that grew the metal burn the ligands of Ru, Rh or Ir, and none confirms the model's growth from a chloride, or of a silicide or an aluminide.", "The model also missed our pass mark on published processes for Co, Cu, Ni, Pt, W and four nitrides, with no silicide or aluminide among them. They were listed beforehand, but the model was then changed after runs on closely related cycles, and a few weren't calculated. In rev-vdW-DF2 it grew the metal in 13 of 15 that did (7 if every adsorbate crowds every other, and 4 in RPBE), though two of those were only a Cu precursor's own decomposition. The count stayed at 13 until more of nitrogen's steps were added, which made it 14, but that came after these results had been seen, so the gain is no test. It grew the metal in just 2 of 12 more that had been set aside as poorer tests. It grew a conducting nitride in 2 of 10 that did, and only from 450 °C. Of 28 that gave an oxide, another nitride or nothing, it wrongly grew the conductor in 11 (4 with that crowding), and nothing in 14. With O₂ or O₃ as the only co-reactant, all 12 processes of Co, Cu, Ni and W really gave oxides, but it gave the metal in 7. It was off by a mean 122 K (23% of the absolute temperature; +89 K with its sign) in 11 lowest reported temperatures of growth, most of all on the nitrides, against 79 K for guessing their median. In 11 temperatures of decomposition, many only bounds and none on Cu or Ni, it was off by 264 K (51%; +264 K), or 135 K (26%; +84 K) with graphite, against 66 K. Those figures count as 650 °C the 2 that didn't grow below that, and the 7 that didn't decompose (1 with graphite).", "Against the tabulated enthalpies of 26 whole reactions of 12 precursors (halides, carbonyls and RuO₄), for each molecule of precursor, the mean absolute error was 1.57 eV (47% of the mean size) in rev-vdW-DF2, 1.59 (47%) in r²SCAN+rVV10, 1.94 (57%) in optB88-vdW and 1.76 (52%) in RPBE. Every one was too far uphill in every method, so the methods' spread doesn't show this error. VASP repeated three of them in all but RPBE, and was a further 0.05 to 0.36 eV uphill (2% to 13% of the error). In rev-vdW-DF2, 93 differences between them of over 0.3 eV (5.1 on average) were 15% off, and 95% had the right sign. So rev-vdW-DF2 missed our pass mark (0.5 eV and 15%). For 3 that burn two precursors' ligands, the mean absolute error was 5.53 eV (8.9% of the mean size) in rev-vdW-DF2, 4.46 (7.1%) in r²SCAN+rVV10, 5.67 (9.1%) in optB88-vdW and 4.88 (7.8%) in RPBE. So rev-vdW-DF2 missed our pass mark (the same).", "Against 15 barriers of small molecules on Ru, Rh, Ir and NiAl, derived from measurements (three are those of functionals that match molecular beams, one of them RPBE), the mean absolute error was 0.41 eV (46% of the mean size) in rev-vdW-DF2, 0.50 (55%) in r²SCAN+rVV10, 0.35 (39%) in optB88-vdW and 0.16 (18%) in RPBE. On average rev-vdW-DF2 put the 7 from the gas 0.56 eV (77%) too low, the 5 splittings on the surface 0.29 eV (31%) too low and the 3 recombinations 0.28 eV (22%) too high. In rev-vdW-DF2, 29 differences between them of over 0.2 eV (0.87 on average) were 58% off, and 86% had the right sign. So rev-vdW-DF2 missed our pass mark (0.2 eV and 25%, with differences under 50% off and 85% right in sign). RPBE met it. Trends between faces are barely tested. No measured case had a halogen, a precursor or a large ligand, or was on Mo or a silicide.", "Against 9 binding energies of H, O and small molecules on Ru, Rh and Ir, derived from measurements, the mean absolute error was 0.33 eV (29% of the mean size) in rev-vdW-DF2, 0.49 (43%) in r²SCAN+rVV10, 0.33 (29%) in optB88-vdW and 0.29 (25%) in RPBE. In rev-vdW-DF2, all of them were too strong. RPBE's error is mostly that of NH₃ and two alkanes, which it binds too weakly or not at all. In rev-vdW-DF2, 7 differences between them of over 0.2 eV (0.61 on average) were 25% off, and 100% had the right sign. So rev-vdW-DF2 missed our pass mark (0.2 eV and 25%, with differences under 50% off and 85% right in sign). Trends between faces are barely tested. No measured case had a halogen, a precursor or a large ligand, or was on Mo or a compound."], "this_network": {"fragments": 62, "steps": {"with a saddle": 93, "with no saddle on their lowest proposed path": 4, "with an estimated top": 1, "dropped, since a fragment of theirs falls apart by itself": 2}, "layers": 12}, "how_steps_are_given": "Each functional's list is the reaction energy and the barrier (electronic, in eV), and log10 of the rate constant per second at 200, 300 and 400 °C. All are for the bare face, and count from reactants that lie apart, so crowding changes them. A rate is the constant times each reactant's coverage, and a landing's is for one site at its dose's pressure. The bonds and the prefactor are rev-vdW-DF2's, and the prefactor goes with the electronic barrier at 300 °C. The lists of fastest steps rank only scissions, chosen transfers and desorption, and not additions or most other reverse steps, which may be faster.", "cycle": {"simulation": "rev-vdW-DF2's at 100 °C", "outcome": "unlimited growth, off the film's composition, with solid C favoured", "its last cycle's balance for each Cu atom, to two figures, without traces but with side reactions, which an endless supply of gas can make huge": "51 [Al(CH3)2Cl]2(g) + 11 Al(CH3)2Cl(g) + 0.33 [CuI]3(g) → Cu(s) + 56 Al(CH3)3(g) + 0.99 Al(CH3)2I(g) + 57 Al(CH3)Cl2(g) + 0.99 CH3(g)", "doubt": "For its gases to leave at 100 °C, the model's crowding has to weaken their binding: CH3's by at least 1.1 eV. On a real face they may stay, or react in another way.", "route": "One closed route along that cycle's net flows, for one unit of Cu. Others run beside it, so its net reaction needn't be the balance. By rev-vdW-DF2's free energies, about 1e-2 Pa of each by-product would stop it, and the model lets none build up. On balance this route takes up no H2.", "net": {"reaction": "[Al(CH3)2Cl]2(g) + 1/3 [CuI]3(g) → Cu(s) + Al(CH3)2I(g) + Al(CH3)Cl2(g) + CH3(g)", "electronic energy, and free energy at 200, 300 and 400 °C with each gas at 1 bar, in eV": {"rev-vdW-DF2": [2.29, 0.86, 0.59, 0.33], "r²SCAN+rVV10": [2.14, 0.7, 0.43, 0.17], "optB88-vdW": [2.34, 0.9, 0.64, 0.37], "RPBE": [2.09, 0.66, 0.39, 0.12]}, "agreement": "The functionals agree on the sign at 300 °C, where they differ by up to 0.25 eV, or 49% of its mean size.", "by_other_methods": {"about": "Enthalpy at 298 K, partly from measurement. The gases and the solid's free atoms are in each method, in Gaussians, with rev-vdW-DF2's vibrations. The atoms condense by their elements' measured enthalpies of sublimation (CRC Handbook, 2000), and a compound forms from its elements in rev-vdW-DF2. It has no spin–orbit coupling, whose lowering of a heavy atom would put deposition further downhill. No rate or simulation uses it. Against the tabulated enthalpies of 12 reductions of gaseous halides and oxides by H₂, the mean absolute error was 0.46 eV (20% of the mean size) in ωB97M-V, 0.55 (23%) in ωB97M(2) and 0.35 (15%) in CCSD(T). So ωB97M-V missed our pass mark (0.5 eV and 15%). On the 26 reactions by which the slabs' methods were checked, the mean absolute error was 0.72 eV (21% of the mean size) in ωB97M-V, 0.85 (25%) in ωB97M(2) and 0.32 (9.4%) in CCSD(T). On the 3 that burn ligands, the mean absolute error was 1.68 eV (2.7% of the mean size) in ωB97M-V, 1.68 (2.7%) in ωB97M(2) and 0.32 (2.1%) in CCSD(T) (on the 1 that gave a value). No scored case had Rh or Ir.", "enthalpy_at_25_°C_eV": {"CCSD(T)": 2.57, "ωB97M-V": 2.48, "ωB97M(2)": 2.67}}}, "doses": [{"dose": "[CuI]3", "sum": "1/3 [CuI]3(g) + CH3* → Cu(s) + CH3(g) + I*", "steps": [{"step": "[CuI]3(g) → 3 CuI*", "times": "1/3", "rev-vdW-DF2": [-4.62, 0.0, 3.5, 3.5, 3.5], "r²SCAN+rVV10": [-4.85, 0.0, 3.5, 3.5, 3.4], "optB88-vdW": [-4.72, 0.0, 3.5, 3.5, 3.4], "RPBE": [-3.12, 0.0, 3.5, 3.5, 3.5]}, {"step": "CuI* → Cu* + I*", "rev-vdW-DF2": [0.29, 0.41, 7.8, 8.6, 9.1], "r²SCAN+rVV10": [0.51, 5.7, 6.8, 7.6], "optB88-vdW": [0.23, 0.36, 8.4, 9.1, 9.5], "RPBE": [0.33, 0.45, 7.4, 8.3, 8.8], "bonds_at_the_saddle": "Cu–I 4.05 Å", "log10_prefactor": 12.2}, {"step": "CH3* → CH3(g)", "rev-vdW-DF2": [2.46, 2.46, -9.4, -5.0, -2.0], "r²SCAN+rVV10": [2.31, 2.31, -7.8, -3.7, -0.9], "optB88-vdW": [2.5, 2.5, -9.7, -5.3, -2.2], "RPBE": [2.09, 2.09, -5.4, -1.8, 0.8], "log10_prefactor": 16.6}, {"step": "Cu* → Cu(s)", "reaction_energy_eV": {"rev-vdW-DF2": -0.56, "r²SCAN+rVV10": -0.84, "optB88-vdW": -0.5, "RPBE": -0.47}}]}, {"dose": "Al(CH3)2Cl", "sum": "[Al(CH3)2Cl]2(g) + I* → Al(CH3)2I(g) + Al(CH3)Cl2(g) + CH3*", "steps": [{"step": "[Al(CH3)2Cl]2(g) → 2 Al(CH3)2Cl*", "rev-vdW-DF2": [-1.94, 0.0, 4.4, 2.6, 1.0], "r²SCAN+rVV10": [-2.22, 0.0, 4.7, 3.8, 2.2], "optB88-vdW": [-1.97, 0.0, 4.5, 3.0, 1.4], "RPBE": [-0.6, 0.0, 1.1, -0.8, -2.5]}, {"step": "Al(CH3)2Cl* → Al(CH3)Cl* + CH3*", "rev-vdW-DF2": [-0.12, 7.1, 8.1, 8.8], "r²SCAN+rVV10": [0.09, 0.65, 6.0, 7.2, 8.0], "optB88-vdW": [-0.2, 0.54, 7.2, 8.2, 8.9], "RPBE": [-0.18, 0.59, 6.7, 7.7, 8.5], "bonds_at_the_saddle": "Al–C 2.60 Å", "log10_prefactor": 12.9}, {"step": "Al(CH3)2Cl* + I* → Al(CH3)2ClI*", "rev-vdW-DF2": [0.37, 0.79, 4.7, 6.2, 7.3], "r²SCAN+rVV10": [0.44, 0.94, 3.1, 4.9, 6.1], "optB88-vdW": [0.3, 0.74, 5.2, 6.6, 7.6], "RPBE": [0.24, 0.71, 5.6, 6.9, 7.9], "bonds_at_the_saddle": "Al–I 3.01 Å", "log10_prefactor": 13.2}, {"step": "Al(CH3)2ClI* → Al(CH3)2I* + Cl*", "rev-vdW-DF2": [-0.24, 0.62, 6.0, 7.1, 7.9], "r²SCAN+rVV10": [-0.28, 0.67, 5.5, 6.7, 7.6], "optB88-vdW": [-0.19, 0.65, 5.7, 6.9, 7.7], "RPBE": [-0.11, 0.69, 5.2, 6.5, 7.4], "bonds_at_the_saddle": "Al–Cl 2.81 Å", "log10_prefactor": 12.6}, {"step": "Al(CH3)2I* → Al(CH3)2I(g)", "rev-vdW-DF2": [1.74, 1.74, 0.4, 3.5, 5.6], "r²SCAN+rVV10": [1.89, 1.89, -1.2, 2.1, 4.4], "optB88-vdW": [1.8, 1.8, -0.2, 3.0, 5.2], "RPBE": [0.77, 0.77, 10.7, 12.0, 12.8], "log10_prefactor": 18.8}, {"step": "Al(CH3)Cl* + Cl* → Al(CH3)Cl2*", "rev-vdW-DF2": [-0.22, 0.28, 9.4, 9.9, 10.3], "r²SCAN+rVV10": [-0.39, 0.33, 8.9, 9.5, 9.9], "optB88-vdW": [-0.18, 0.25, 9.7, 10.2, 10.5], "RPBE": [-0.19, 0.33, 8.9, 9.5, 9.9], "bonds_at_the_saddle": "Al–Cl 3.48 Å", "log10_prefactor": 12.4}, {"step": "Al(CH3)Cl2* → Al(CH3)Cl2(g)", "rev-vdW-DF2": [2.06, 2.06, -3.8, -0.2, 2.3], "r²SCAN+rVV10": [2.23, 2.23, -5.7, -1.7, 1.0], "optB88-vdW": [2.12, 2.12, -4.5, -0.8, 1.8], "RPBE": [1.25, 1.25, 4.7, 6.9, 8.4], "log10_prefactor": 17.9}]}]}, "competing_reactions": {"fastest_steps_of_each_reactant_and_ligand": {"CuI*": [{"step": "CuI* → Cu* + I*", "values": "as above"}, {"step": "CuI* + Al* → AlI* + Cu*", "rev-vdW-DF2": [0.44, 6.0, 7.1, 7.9], "r²SCAN+rVV10": [0.59, 0.8, 4.0, 5.5, 6.5], "optB88-vdW": [0.41, 6.0, 7.1, 7.9], "RPBE": [0.47, 0.69, 5.1, 6.4, 7.3], "bonds_at_the_saddle": "Cu–I 3.56 Å, I–Al 3.33 Å", "log10_prefactor": 12.5}, {"step": "Al(CH3)2* + CuI* → Al(CH3)2I* + Cu*", "rev-vdW-DF2": [0.25, 0.72, 5.1, 6.4, 7.4], "r²SCAN+rVV10": [0.4, 0.83, 3.9, 5.4, 6.5], "optB88-vdW": [0.19, 0.69, 5.4, 6.7, 7.6], "RPBE": [0.27, 0.74, 4.8, 6.2, 7.2], "bonds_at_the_saddle": "Cu–I 3.23 Å, Al–I 3.86 Å", "log10_prefactor": 12.8}, {"step": "CuI* → CuI(g)", "rev-vdW-DF2": [3.3, 3.3, -18.4, -12.4, -8.3], "r²SCAN+rVV10": [3.64, 3.64, -22.0, -15.4, -10.8], "optB88-vdW": [3.33, 3.33, -18.7, -12.7, -8.5], "RPBE": [2.58, 2.58, -10.8, -6.1, -2.9], "log10_prefactor": 16.6}], "Al(CH3)2Cl*": [{"step": "Al(CH3)2Cl* → Al(CH3)2* + Cl*", "rev-vdW-DF2": [0.17, 0.46, 8.4, 9.2, 9.8], "r²SCAN+rVV10": [0.27, 7.5, 8.5, 9.2], "optB88-vdW": [0.15, 0.44, 8.6, 9.4, 10.0], "RPBE": [0.18, 0.47, 8.3, 9.2, 9.8], "bonds_at_the_saddle": "Al–Cl 3.79 Å", "log10_prefactor": 13.3}, {"step": "Al(CH3)2Cl* → Al(CH3)Cl* + CH3*", "values": "as above"}, {"step": "Al(CH3)2Cl* + CuI* → Al(CH3)2ClI* + Cu*", "note": "Its lowest proposed path had no saddle. Any further barrier is the height of a pose on that path over the lowest one. In DFT further bonds parted beyond its top.", "rev-vdW-DF2": [0.66, 0.98, 3.7, 5.6, 7.0], "r²SCAN+rVV10": [0.96, 1.28, 0.5, 3.0, 4.7], "optB88-vdW": [0.53, 0.86, 5.0, 6.7, 7.9], "RPBE": [0.56, 1.04, 3.0, 5.0, 6.5], "log10_prefactor": 14.2}, {"step": "Al(CH3)2Cl* → Al(CH3)2Cl(g)", "rev-vdW-DF2": [1.61, 1.61, 1.6, 4.4, 6.4], "r²SCAN+rVV10": [1.83, 1.83, -0.8, 2.5, 4.7], "optB88-vdW": [1.65, 1.65, 1.2, 4.1, 6.1], "RPBE": [0.77, 0.77, 10.6, 11.8, 12.7], "log10_prefactor": 18.6}], "H2*": [{"step": "H2* → H2(g)", "rev-vdW-DF2": [0.05, 0.05, 12.0, 12.0, 11.9], "r²SCAN+rVV10": [0.05, 0.05, 12.1, 12.0, 11.9], "optB88-vdW": [0.06, 0.06, 11.9, 11.9, 11.8], "RPBE": [-0.01, 0.0, 12.7, 12.5, 12.4], "log10_prefactor": 12.4}, {"step": "H2* → 2 H*", "rev-vdW-DF2": [-0.36, 0.49, 6.2, 6.9, 7.3], "r²SCAN+rVV10": [-0.34, 0.64, 4.6, 5.6, 6.2], "optB88-vdW": [-0.46, 0.47, 6.5, 7.1, 7.5], "RPBE": [-0.26, 0.63, 4.7, 5.7, 6.3], "bonds_at_the_saddle": "H–H 0.97 Å", "log10_prefactor": 11.2}, {"step": "H2* + I* → HI* + H*", "rev-vdW-DF2": [1.37, 1.4, -3.8, -1.3, 0.4], "r²SCAN+rVV10": [1.43, 1.46, -4.4, -1.8, 0.0], "optB88-vdW": [1.38, 1.4, -3.8, -1.3, 0.5], "RPBE": [1.43, 1.47, -4.5, -1.9, 0.0], "bonds_at_the_saddle": "H–H 2.99 Å, H–I 1.64 Å", "log10_prefactor": 11.0}], "CH3*": [{"step": "CH3* → CH2* + H*", "rev-vdW-DF2": [0.47, 1.75, -4.9, -2.0, 0.1], "r²SCAN+rVV10": [0.65, 1.89, -6.4, -3.1, -0.9], "optB88-vdW": [0.37, 1.79, -5.3, -2.3, -0.1], "RPBE": [1.88, -6.2, -3.0, -0.8], "bonds_at_the_saddle": "C–H 1.62 Å", "log10_prefactor": 13.5}, {"step": "CH3* → CH3(g)", "values": "as above"}]}, "the_precursor_alone": {"about": "One dose and purge of the precursor on the clean face at 400 °C, in rev-vdW-DF2's simulation.", "gases_given_off_less_taken_up_per_nm2": {"I2(g)": 66000, "[CuI]3(g)": -44000, "[CuI]4(g)": -28, "I(g)": 12, "AlI3(g)": 7.2, "[CuI]2(g)": -0.34, "CuI(g)": -0.19}, "left_on_each_nm2": {"Cu*": 8.2, "I*": 5.5, "AlI3*": 0.26, "CuI*": 0.11}, "doubt": "For its gases to leave at 400 °C, the model's crowding has to weaken their binding: I2's by at least 1.6 eV and I's by at least 1.0 eV. On a real face they may stay, or react in another way.", "one_of_its_routes": "[CuI]3(g) → 3 Cu(s) + 3/2 I2(g)", "steps": [{"step": "[CuI]3(g) → 3 CuI*", "values": "as above"}, {"step": "CuI* → Cu* + I*", "times": "3", "values": "as above"}, {"step": "2 I* → I2(g)", "times": "3/2", "note": "No minimum was found for I2*, whose pieces stand for it.", "rev-vdW-DF2": [3.84, 3.84, -25.0, -18.0, -13.1], "r²SCAN+rVV10": [4.01, 4.01, -26.8, -19.5, -14.4], "optB88-vdW": [3.96, 3.96, -26.3, -19.1, -14.1], "RPBE": [3.15, 3.15, -17.7, -12.0, -8.0], "log10_prefactor": 15.8}, {"step": "Cu* → Cu(s)", "times": "3", "values": "as above"}]}, "by_thermodynamics": {"about": "Each reactant's most favourable overall reaction by itself or with the film, whatever its rate, among the calculated solids and this network's gases, by rev-vdW-DF2's free energy at 300 °C.", "[CuI]3": {"reaction": "21/5 CuAl(s) + [CuI]3(g) → 4/5 Cu9Al4(s) + AlI3(s)", "electronic energy, and free energy at 200, 300 and 400 °C with each gas at 1 bar, in eV": {"rev-vdW-DF2": [-3.82, -2.83, -2.64, -2.46], "r²SCAN+rVV10": [-4.36, -3.38, -3.19, -3.01], "optB88-vdW": [-3.97, -2.98, -2.79, -2.61], "RPBE": [-1.96, -0.97, -0.78, -0.6]}, "agreement": "The functionals agree on the sign at 300 °C, where they differ by up to 2.41 eV, or 103% of its mean size."}, "Al(CH3)2Cl": {"reaction": "Al(CH3)2Cl(g) → 1/6 Al4C3(s) + 1/3 AlCl3(s) + 3/2 CH4(g)", "electronic energy, and free energy at 200, 300 and 400 °C with each gas at 1 bar, in eV": {"rev-vdW-DF2": [-1.28, -1.12, -1.09, -1.06], "r²SCAN+rVV10": [-1.42, -1.27, -1.24, -1.2], "optB88-vdW": [-1.3, -1.15, -1.12, -1.08], "RPBE": [-0.7, -0.54, -0.51, -0.48]}, "agreement": "The functionals agree on the sign at 300 °C, where they differ by up to 0.73 eV, or 74% of its mean size."}, "H2": "none"}, "decomposition_in_the_gas": {"method": "Single points in Gaussian bases in our DFT code, on PBE0-D3(BJ) structures, for the single steps that a search with the learned potential OrbMol-v2 found likeliest. Saddles have transition-state theory's rates, and bonds that break without one a ceiling, from rejoining at every collision. The rates are for 10 Pa of the vapour in 100 Pa of N2, and are forward ones alone, so less is lost where the products rejoin. Surfaces, chains and routes of several steps aren't counted, and can be far faster. Against 5 measured rates of silanes' and aluminium alkyls' eliminations at high pressure, the rates were off by a mean factor of 18.1 in ωB97M-V, 19.8 in PBE0-D3(BJ) and 86.0 in r²SCAN-D4. As free-energy barriers, in ωB97M-V, 8 differences between them of over 0.2 eV (0.68 on average) were 29% off, and 100% had the right sign. So ωB97M-V missed our pass mark (tenfold, with differences under 50% off and 85% right in sign). No transition metal's rate was checked, nor the slowing at low pressure. These rates aren't in the simulation.", "[CuI]3": {"fastest_at_400_°C": "CuI → Cu + I", "doubts": ["These are the rates of the route through single CuI alone, and neither the vapour's rate nor a ceiling on it: at 300 °C it's mostly oligomers, which may decompose far faster by themselves."], "log10 of the calculated channels' forward rate per second at 200, 300 and 400 °C": {"ωB97M-V": [-33.1, -24.8, -18.9], "PBE0-D3(BJ)": [-33.4, -25.0, -19.1], "r²SCAN-D4": [-36.4, -27.5, -21.3], "ωB97M(2)": [-36.5, -27.6, -21.3]}, "notes_on_the_results": {"doubts": ["The splitting of Cu2I2 or Cu3I3 or Cu4I4 isn't counted as decomposition. In ωB97M-V, under 0.1% of the formula units in 10 Pa are single CuI at 100 °C, and under 0.1% at 400 °C. The total lacks their reactions with each other, and the oligomers' own channels."]}}, "Al(CH3)2Cl": {"fastest_at_400_°C": "Al(CH3)2Cl → Al(CH3)Cl + CH3", "doubts": ["Some of these results are doubtful; see the notes after them."], "log10 of a ceiling on the calculated channels' forward rate per second at 200, 300 and 400 °C": {"ωB97M-V": [-21.8, -14.8, -9.9], "PBE0-D3(BJ)": [-19.4, -12.7, -8.2], "r²SCAN-D4": [-18.0, -11.5, -7.2], "ωB97M(2)": [-21.3, -14.4, -9.6], "CCSD(T)": [-20.6, -13.8, -9.1]}, "notes_on_the_results": {"doubts": ["The splitting of Al2(CH3)4Cl2 isn't counted as decomposition. In ωB97M-V, 0.942% of the formula units in 10 Pa are single Al(CH3)2Cl at 100 °C, and 100% at 400 °C. The total lacks their reactions with each other, and the oligomers' own channels."]}}, "H2": {"fastest_at_400_°C": "H2 → 2 H", "log10 of a ceiling on the calculated channels' forward rate per second at 200, 300 and 400 °C": {"ωB97M-V": [-39.8, -31.6, -25.8], "PBE0-D3(BJ)": [-38.0, -30.1, -24.5], "r²SCAN-D4": [-39.4, -31.3, -25.6], "ωB97M(2)": [-39.8, -31.6, -25.8], "CCSD(T)": [-40.2, -31.9, -26.1]}}}}, "simulated_growth": {"about": "Simulated every 25 °C. Growth is the metal's atoms a nm² in the last cycle, and counts from 0.15. It's unlimited, as in chemical vapour deposition, if it's over 30 or if a dose of the precursor by itself still deposits over a quarter as much after 200 to 1,900 s of it, on the shared steps, which lack any traps or routes that this cycle's add. That deposit may then still be changing, by tenfold or more. What one reactant deposits otherwise is named at about that share, and etching is a net loss of the metal. Such rates assume an endless supply of gas. Self-limited growth needn't be saturated, since the cycle may clear the residues that stop a reactant by itself. A window is where growth is self-limited, the metal's share of the deposit is within 9 at.% of the film's, the precursor doesn't go on depositing with its residues, and no foreign solid is named. One is named only if it's favoured at the end of every dose (in unlimited growth, of the precursor's), among the elements and the incomplete set of compounds, nearly all binary, that were calculated. The face also has to hold over one atom a nm² of each of its foreign elements, even if only in whole ligands, so a solid may be favoured within a window too. Of several, the one that gains most for each of its atoms is named, though another may be more stable. All four functionals put every checked deposition from a halide, a carbonyl or RuO4 too far uphill, by about half of its enthalpy's mean size, so a lack of growth, or etching, may be false even where they agree.", "doubt": "For this halide the functionals may err downhill. rev-vdW-DF2's enthalpy of 1/4 [CuI]4(g) → Cu(s) + 1/2 I2(g) at 25 °C is 0.16 eV, 62% under ωB97M-V's 0.42 (which uses the metal's measured sublimation), and optB88-vdW's is near it. So their growth, above all by the precursor alone, may be false or begin too cold. Any metal from the precursor by itself grows at this compound face's rates, though it would soon cover the face, so such growth may be false. In rev-vdW-DF2 CuI's dose is over 10,000 times its vapour pressure at 50 to 175 °C, so it would probably just condense there. The model doesn't let it, so any growth there may be false. Near or below the simulated amounts of CH3* and Cl*, DFT's layers rebuild the face or react, so their saturation is unsure, and a real face may go on reacting.", "rev-vdW-DF2": {"outcomes": {"50 to 75 °C": "no growth of CuAl", "100 to 125 °C": "unlimited growth, off the film's composition, with solid C favoured", "150 °C": "unlimited growth, off the film's composition", "175 to 300 °C": "unlimited growth, off the film's composition, with solid C favoured", "325 to 650 °C": "unlimited growth, off the film's composition"}, "°C": [100, 150, 200, 250, 300, 350, 400], "Cu in a cycle": [0.44, 23, 91, 850, 9200, 40000, 120000], "Al in a cycle": [0, 0, 0, 0, 1.4, 21, 170], "Cu from the precursor alone": [1.3, 28, 330, 2400, 12000, 44000, 130000], "still_changing_in_the_last_cycle": "175 to 200 °C", "at_75_°C_where_the_cycles_give_no_growth": {"left_on_each_nm2": {"Cu*": 8.1, "CH3*": 8.1, "Cl*": 7.3}, "most_limiting_step": "CH3* → CH3(g), in the dose and purge of [CuI]3. Its barrier on the bare face is 2.46 eV. Made ten times faster both ways, it raises the growth a few cycles later from 0.051 to 0.27, the most of 11 tried that pile up no residue. Over the last 20 of 200 more cycles the mean growth is 0.29 with that haste, and 0.049 without."}}, "r²SCAN+rVV10": {"outcomes": {"50 °C": "no growth of CuAl, with solid AlCl3 favoured", "75 °C": "no growth of CuAl, with solid CuI favoured", "100 °C": "no growth of CuAl", "125 °C": "self-limited growth, off the film's composition", "150 to 200 °C": "unlimited growth, off the film's composition, with solid CuI favoured", "225 to 625 °C": "unlimited growth, off the film's composition", "650 °C": "unlimited growth"}, "°C": [100, 150, 200, 250, 300, 350, 400], "Cu in a cycle": [0.11, 10, 51, 410, 2500, 11000, 42000], "Al in a cycle": [0, 0, 0.23, 4.6, 44, 320, 1900], "Cu from the precursor alone": [0.1, 2.9, 44, 410, 2500, 11000, 42000], "atoms from Al(CH3)2Cl alone, in one dose after a long exposure of the clean face": [0, 0, 0, 0, 0.25, 3.1, 28], "at_100_°C_where_the_cycles_give_no_growth": {"left_on_each_nm2": {"Cl*": 8.2, "I*": 7.3, "Cu*": 1.4, "H*": 0.11}, "most_limiting_step": "2 I* → I2(g), in the dose and purge of [CuI]3. Its barrier on the bare face is 4.01 eV. Made ten times faster both ways, it raises the growth a few cycles later from 0.11 to 0.49, the most of 3 tried that pile up no residue. Over the last 20 of 200 more cycles the mean growth is 0.48 with that haste, and 0.1 without."}}, "optB88-vdW": {"outcomes": {"50 to 75 °C": "no growth of CuAl", "100 to 150 °C": "unlimited growth, off the film's composition, with solid C favoured", "175 °C": "unlimited growth, off the film's composition, with solid CuI favoured", "200 to 425 °C": "unlimited growth, off the film's composition, with solid C favoured", "450 to 650 °C": "unlimited growth, off the film's composition"}, "°C": [100, 150, 200, 250, 300, 350, 400], "Cu in a cycle": [0.23, 10, 85, 180, 1900, 13000, 48000], "Al in a cycle": [0, 0, 0, 0.11, 0.95, 13, 100], "Cu from the precursor alone": [0.46, 11, 140, 1100, 6000, 23000, 67000], "still_changing_in_the_last_cycle": "200 to 225 °C", "at_75_°C_where_the_cycles_give_no_growth": {"left_on_each_nm2": {"Cu*": 8.1, "CH3*": 8.1, "Cl*": 7.6, "H*": 0.3}, "most_limiting_step": "CH3* → CH3(g), in the dose and purge of [CuI]3. Its barrier on the bare face is 2.50 eV. Made ten times faster both ways, it raises the growth a few cycles later from 0.027 to 0.13, the most of 10 tried that pile up no residue. Over the last 20 of 200 more cycles the mean growth is 0.14 with that haste, and 0.025 without."}}, "RPBE": {"outcomes": {"50 to 175 °C": "no growth of CuAl", "200 to 250 °C": "self-limited growth, off the film's composition", "275 to 350 °C": "self-limited growth, off the film's composition; a dose converts or removes nearly all of the main solid within reach, so the amounts may depend on that assumed depth", "375 to 425 °C": "unlimited growth; a dose converts or removes nearly all of the main solid within reach, so the amounts may depend on that assumed depth", "450 to 550 °C": "unlimited growth; a dose converts or removes nearly all of the main solid within reach, so the amounts may depend on that assumed depth; the co-reactant by itself, from the clean face, goes on depositing its own metal", "575 °C": "unlimited growth; the co-reactant by itself, from the clean face, goes on depositing its own metal", "600 to 650 °C": "unlimited growth, off the film's composition"}, "°C": [100, 150, 200, 250, 300, 350, 400], "Cu in a cycle": [0, 0.0067, 4.0, 5.5, 18, 27, 47], "Al in a cycle": [0, 0, 0, 0.38, 8.1, 16, 47], "Cu from the precursor alone": [0, 0.0066, 0.061, 0.38, 1.6, 5.8, 17], "earlier_cycles_that_did_grow_where_the_last_doesn't,_if_ten_or_more": {"75 °C": 27}, "at_175_°C_where_the_cycles_give_no_growth": {"left_on_each_nm2": {"Cu*": 8.2, "Cl*": 4.0, "CuI*": 2.5, "I*": 1.4}, "most_limiting_step": "2 I* → I2(g), in the dose and purge of [CuI]3. Its barrier on the bare face is 3.15 eV. Made ten times faster both ways, it raises the growth a few cycles later from 0.022 to 0.21, the most of 2 tried that pile up no residue. Over the last 20 of 200 more cycles the mean growth is 0.21 with that haste, and 0.022 without."}}, "rev-vdW-DF2, if every adsorbate crowds every other": {"50 °C": "no growth of CuAl", "75 °C": "unlimited growth, off the film's composition, with solid CuI favoured", "100 to 225 °C": "unlimited growth, off the film's composition", "250 to 275 °C": "unlimited growth, off the film's composition, with solid C favoured", "300 to 650 °C": "unlimited growth, off the film's composition"}, "rev-vdW-DF2, if a metal atom can join or leave the film with one halogen, as at a kink": {"50 to 75 °C": "no growth of CuAl", "100 to 125 °C": "unlimited growth, off the film's composition, with solid C favoured", "150 °C": "unlimited growth, off the film's composition", "175 to 300 °C": "unlimited growth, off the film's composition, with solid C favoured", "325 to 650 °C": "unlimited growth, off the film's composition"}}, "one_simulated_cycle": {"about": "Cycle 100 of rev-vdW-DF2's simulation at 100 °C, on each nm². Only the largest amounts are given.", "doses": [{"dose": "[CuI]3", "gases_given_off_less_taken_up": {"CH3(g)": 0.44, "[CuI]3(g)": -0.15}, "left_after_its_purge": {"Cu*": 8.1, "CH3*": 7.6, "Cl*": 6.0, "I*": 0.44}, "change_in_solids": {"Cu(s)": 0.44}}, {"dose": "Al(CH3)2Cl", "gases_given_off_less_taken_up": {"Al(CH3)Cl2(g)": 25, "Al(CH3)3(g)": 25, "[Al(CH3)2Cl]2(g)": -23, "Al(CH3)2Cl(g)": -4.8, "Al(CH3)2I(g)": 0.44}, "left_after_its_purge": {"Cu*": 8.1, "CH3*": 8.1, "Cl*": 6.0}, "change_in_solids": {}}, {"dose": "H2", "gases_given_off_less_taken_up": {}, "left_after_its_purge": {"Cu*": 8.1, "CH3*": 8.1, "Cl*": 6.0}, "change_in_solids": {}}]}, "simulated_window_up_to_400_°C": {"rev-vdW-DF2": "none", "r²SCAN+rVV10": "none", "optB88-vdW": "none", "RPBE": "none", "agreement": "No functional has one.", "rev-vdW-DF2, if every adsorbate crowds every other": "none", "rev-vdW-DF2, if a metal atom can join or leave the film with one halogen, as at a kink": "none", "self-limited growth, without the window's other conditions": {"rev-vdW-DF2": "none", "r²SCAN+rVV10": "125 °C", "optB88-vdW": "none", "RPBE": "200 to 350 °C"}}}